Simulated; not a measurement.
{"property": "capture of carriers at a defect's level", "host": "wurtzite ZnO", "formula": "ZnO", "space_group": "P6_3mc", "defect": "In on a site of Zn next to a vacancy of O", "symbol": "In_Zn–v_O", "level": "(+2/+1)", "series": ["Capture at the levels of In_Zn–v_O in wurtzite ZnO", "Capture at the (+2/+1) level of In_Zn in wurtzite ZnO, alone and with a neighbouring defect", "Capture at the (+2/+1) level of v_O in wurtzite ZnO, alone and with a neighbouring defect"], "method": "Every value is calculated by DFT, and not measured, in our plane-wave PAW DFT code. Each is under its method's name: the screened hybrid HSE06; DD-r²SCAN, which is r²SCAN with a share of 1/ε∞ = 0.229 of unscreened exact exchange; the middle-range hybrid HISS; or plain r²SCAN, whose gap is too narrow. The cell has 140 sites, on r²SCAN's lattice, with one mean-value k-point and smooth cutoffs centred on 510 eV (HSE06 and HISS) and 540 eV (DD-r²SCAN and r²SCAN). Each charge's start came from a search of many sites, shapes and spins in r²SCAN and HSE06, on an earlier build. HSE06 relaxed those starts. To find two states that a downhill path joins, one charge's structure is then given the other charge and relaxed. Each method relaxed both states at those spins, and followed each along the line through the minima, with closed shells kept unpolarised. Lower electronic states were searched for at both minima's structures, and not at the other points. The points take a looser SCF tolerance than the default, which moved a test's energy by under 0.2 meV. Where the carrier leaves its orbital on the defect, the difference of the two curves is extended as a straight line. Levels have Kumagai and Oba's correction (Phys. Rev. B 89, 195205), and count from that method's own band edges. The ions beyond the cell are added, as a second vibration that a point charge displaces, to the relaxation energies, Huang–Rhys factors, light, barriers and cross-sections. Cross-sections follow Alkauskas, Yan and Van de Walle (Phys. Rev. B 90, 075202), on each method's anharmonic curves. All take HSE06's electron–phonon coupling with the bands within 26 meV of the edge, uncorrected for the cell's charge, and a point charge's Sommerfeld factor at HSE06's harmonic mean mass. That analysis is by our own code. There is no spin–orbit coupling, dispersion term, vibrational entropy or narrowing of the gap by vibrations.", "lab_check": {"result": "This kind missed most of the marks that were set before it was compared with measurements. Only its levels passed. The figures are HSE06's, mostly for Si, Ge and GaN, and no gate oxide or silicon nitride was checked.", "levels": "Passed in HSE06 and DD-r²SCAN, and missed in the other two. 55 of 57 were found, and missed by 0.13 eV on average (10% of the gap), and by up to 0.67. DD-r²SCAN's missed by 0.13, HISS's by 0.18 and r²SCAN's by 0.28. Differences within a host missed by 0.14 eV, which is 90% of their mean size, though those over 0.2 eV had the right sign in 93% of pairs. The only three in oxides (Ga₂O₃ and ZnO) were all about 0.4 eV too shallow (34 to 71% of their depth). HSE06's gaps of GaN and AlN are 8% too narrow, and the other hybrids' 5 to 16% too wide. Oxides' gaps may be further off.", "relaxation_energies": "Missed. 20 were too large by 0.17 eV on average (53% of the measured mean), as an offset and not a factor, and the other hybrids' were larger still. In GaN about 0.07 eV of that comes from how the measured ones are defined. Changes within a host were good to 28%, and those over 0.1 eV had the right sign in 96% of pairs. Ten phonon energies were 37% too low, largely as they leave out the ions beyond the cell.", "light": "Missed. All 16 energies were too low, by 0.45 eV on average (17%; DD-r²SCAN's missed by 12% and HISS's by 11%) and by up to 1.3 in ZnO, though changes over 0.2 eV within a host all had the right sign. Ten widths in GaN were within 11% on average, but their order was unreliable.", "cross_sections": "Missed badly. 30 of 44 got a value. The 16 that release under three times their relaxation energy were off by a median factor of 10, and by up to 10⁵. The other 14 were off by a median factor of about 6,000, and by up to 10¹⁰ or more, nearly all too low, as were all 7 at attractive centres.", "barriers": "Missed. The cross-sections' own had a value for only 11, which missed by 0.02 eV on average, or as much as their size. Of the 16 classical barriers on the curves, 8 were under 0.1 eV, and the rest were 0.12 to 2.3 eV. So a high barrier or a small cross-section here doesn't show that the real capture is slow."}, "known_error": "A random sample, of 69 levels of 25 defects, was repeated in HSE06 in a cell about twice as large, at one k-point. In gaps over 2 eV the levels moved by 0.3% of the gap on average, the relaxation energies by 1.5% of their mean and the barriers by 5% of theirs. In narrower gaps those were 1.3%, 7% and 27%, the last mostly in a few cases. Cross-sections typically moved under twofold, but at worst by over 10⁵ (in Ge). By the later, fuller set of those repeats, about one in nine distances between the minima, and one in seven Huang–Rhys factors, moved by 10% or more. Searching 26 crossings in all coordinates changed their barriers by about 20% of their mean, and lowered 5 by over 0.1 eV. In a small cell, VASP's HSE06 repeated 172 sums of the two relaxation energies to 0.3% of their mean in the wider gaps, and to 0.5% in the narrower. In one more it ended in another electronic state, and was 55% higher. A barrier that rests on an extended curve is rough. Searching 61 defects again, with three times the random moves, found a lower state at 7 of their 183 stable charges (4%).", "definitions": "Q is the mass-weighted distance along the straight line from the higher charge's minimum (x = 0) to the lower's (x = 1). A charge's relaxation energy is its energy at the other's structure above its own minimum. Its phonon energy is from the cell's curvature along Q about that minimum, and its Huang–Rhys factor counts the phonons in its relaxation. A barrier on the curves is the least classical energy at which the two states meet, with the carrier at its band's edge. Tunnelling or a crossing off the line can make a real activation energy far lower, and a repulsive centre's field adds to it. Marcus's is (released − λ)²/4λ, for the mean relaxation energy λ, where the two are within twofold. A capture is inverted if it releases more than the final charge's relaxation energy. Light's energies are vertical ones, between the level and that band's edge. They're given where they lie in the gap and both charges keep the carrier on the defect, and don't show that it glows. A width is at half height, for a Gaussian. It takes one vibration along the line for all those in the cell, and so is narrower than they would give wherever soft and stiff ones both take part. A cross-section is for direct capture by many phonons alone, into one final structure, and is the coefficient over √(3kT/m), with the density-of-states mass. It leaves out capture through excited or hydrogen-like states, other vibrations, Auger capture and light, so a real one can be far larger. The carrier is taken to be in its band, though many oxides trap holes by themselves. A host's atom between the sites, with an empty site beside it, has sometimes just swung aside by about 1 Å, with its bonds whole. A small v is a vacancy.", "notes_with_values_in_HSE06_unless_they_name_another_method": ["Some of these results are doubtful; see the notes after them."], "band_gap_eV": {"HSE06": 2.54, "DD-r²SCAN": 3.35, "HISS": 3.46, "r²SCAN": 1.26}, "level_above_valence_band_eV": {"HSE06": 0.52, "DD-r²SCAN": 1.05, "HISS": 1.09, "r²SCAN": -0.27}, "distance_between_the_minima_u½Å": {"HSE06": 4.86, "DD-r²SCAN": 5.03, "HISS": 5.04, "r²SCAN": 4.55}, "longest_move_of_an_atom_Å": {"HSE06": 0.3, "DD-r²SCAN": 0.3, "HISS": 0.3, "r²SCAN": 0.29}, "part_of_each_relaxation_energy_from_ions_beyond_the_cell_eV": 0.21, "states": [{"charge": 2, "net_spin_μB": 1, "structure_in_HSE06": "One In lies on a 4-fold site of Zn, with 3 O at 2.07 to 2.08 Å. A 4-fold site of O is empty, 1.74 Å from the In.", "relaxation_is_a_rough_one_from_an_extended_curve_in": "r²SCAN", "relaxation_energy_eV": {"HSE06": 0.85, "DD-r²SCAN": 0.94, "HISS": 1.04, "r²SCAN": 0.58}, "phonon_energy_meV": {"HSE06": 15, "DD-r²SCAN": 15, "HISS": 16, "r²SCAN": 13}, "Huang_Rhys_factor": {"HSE06": 47.0, "DD-r²SCAN": 52.0, "HISS": 55.0, "r²SCAN": 33.0}}, {"charge": 1, "net_spin_μB": 0, "structure_in_HSE06": "One In lies 0.42 Å from a 4-fold site of Zn, with 3 O at 2.12 to 2.13 Å. A 4-fold site of O is empty, 1.55 Å from the In.", "relaxation_energy_eV": {"HSE06": 0.96, "DD-r²SCAN": 1.01, "HISS": 1.1, "r²SCAN": 0.77}, "phonon_energy_meV": {"HSE06": 19, "DD-r²SCAN": 19, "HISS": 19, "r²SCAN": 17}, "Huang_Rhys_factor": {"HSE06": 43.0, "DD-r²SCAN": 46.0, "HISS": 49.0, "r²SCAN": 35.0}}], "electron_capture": {"reaction": "In_Zn–v_O(+2) + e⁻ → In_Zn–v_O(+1)", "centre": "attractive", "energy_released_eV": {"HSE06": 2.02, "DD-r²SCAN": 2.3, "HISS": 2.37, "r²SCAN": 1.53}, "Marcus's_barrier_eV": {"HSE06": 0.34, "DD-r²SCAN": 0.45, "HISS": 0.4, "r²SCAN": 0.27}, "emitted_light_eV": {"HSE06": 1.06, "DD-r²SCAN": 1.29, "HISS": 1.27, "r²SCAN": 0.75}, "its_width_at_0_K_eV": {"HSE06": 0.37, "DD-r²SCAN": 0.37, "HISS": 0.39, "r²SCAN": 0.35}, "absorbed_light_that_frees_the_carrier_eV": {"DD-r²SCAN": 3.24, "HISS": 3.41}, "doubts_on_the_cross_section": "An attractive centre often captures much faster through its hydrogen-like states.", "direct_multiphonon_cross_section_at_300_K_cm²": {"HSE06": 2.7e-16, "DD-r²SCAN": 4.1e-18, "HISS": 1.3e-17, "r²SCAN": 1.6e-14}, "its_range_among_the_hybrids_in_decades": 1.8, "in_HSE06": {"coupling_eV_per_u½Å": 0.079, "coupling_taken_at": "In_Zn–v_O(+1)", "Sommerfeld_factor_at_300_K": 18.0, "coefficient_at_300_K_cm³_per_s": 6.3e-09, "cross_section_cm²": {"150 K": 3e-17, "450 K": 1.4e-15}, "its_activation_energy_near_300_K_eV": 0.1}}, "hole_capture": {"reaction": "In_Zn–v_O(+1) + h⁺ → In_Zn–v_O(+2)", "centre": "repulsive", "energy_released_eV": {"HSE06": 0.52, "DD-r²SCAN": 1.05, "HISS": 1.09, "r²SCAN": -0.27}, "barrier_rests_on_an_extended_curve_in": "DD-r²SCAN", "barrier_on_the_curves_eV": {"HSE06": 0.04, "DD-r²SCAN": 0.0, "HISS": 0.0}, "Marcus's_barrier_eV": {"HSE06": 0.04, "DD-r²SCAN": 0.0, "HISS": 0.0, "r²SCAN": 0.33}, "emitted_light_eV": {"DD-r²SCAN": 0.11, "HISS": 0.06}, "absorbed_light_that_frees_the_carrier_eV": {"HSE06": 1.49, "DD-r²SCAN": 2.06, "HISS": 2.19, "r²SCAN": 0.5}, "direct_multiphonon_cross_section_at_300_K_cm²": {"HSE06": 2e-19, "DD-r²SCAN": 9.2e-19, "HISS": 9.4e-19, "r²SCAN": "under 1e-24"}, "its_range_among_the_hybrids_in_decades": 0.7, "in_HSE06": {"coupling_eV_per_u½Å": 0.0028, "coupling_taken_at": "In_Zn–v_O(+2)", "Sommerfeld_factor_at_300_K": 0.0015, "coefficient_at_300_K_cm³_per_s": 1.8e-12, "cross_section_cm²": {"150 K": 1.8e-20, "450 K": 5.7e-19}, "its_activation_energy_near_300_K_eV": 0.08}}, "agreement_between_methods": {"the_level_lies": {"in the gap's lower half": "HSE06, DD-r²SCAN and HISS", "outside the gap": "r²SCAN"}, "the_lower_barrier_on_the_curves_is": {"the hole's": "HSE06, DD-r²SCAN and HISS", "the electron's": "r²SCAN"}, "the_electron's_capture_is": {"inverted": "HSE06, DD-r²SCAN, HISS and r²SCAN"}, "the_hole's_capture_is": {"not inverted": "HSE06 and r²SCAN", "inverted": "DD-r²SCAN and HISS"}, "range_of_λ_among_the_hybrids_as_percent_of_its_mean": 16}, "atoms_in_HSE06": {"orbital_that_takes_the_carrier": "By Löwdin's projections at x = 0.5 and one k-point, which can make like atoms differ, it has 42% on In1 (mostly p), and 5% on the half of the atoms that is furthest from the defect.", "bonds_and_near_distances_that_change_most_Å_from_+2_to_+1": ["Zn2–Zn3 3.803 → 3.323", "Zn2–Zn1 3.761 → 3.285", "Zn3–Zn1 3.795 → 3.324", "O1–In1 2.067 → 2.117", "O2–In1 2.067 → 2.117", "O3–In1 2.084 → 2.132", "Zn2–O5 1.899 → 1.947", "O6–Zn1 1.899 → 1.946", "Zn2–O4 1.908 → 1.955"], "shortest_distances_between_a_vacancy's_neighbours_Å": ["In–Zn 3.33 → 2.93 (3.24 in the perfect crystal)", "Zn–In 3.34 → 2.93 (3.24 in the perfect crystal)", "Zn–In 3.36 → 2.97 (3.21 in the perfect crystal)", "Zn–Zn 3.76 → 3.28 (3.24 in the perfect crystal)", "Zn–Zn 3.79 → 3.32 (3.21 in the perfect crystal)", "Zn–Zn 3.80 → 3.32 (3.21 in the perfect crystal)"], "columns": "atom | place at x = 0, in Å from the defect's middle | move to x = 1, in Å | moments at x = 0 and 1, in μB | Bader charges likewise", "nearest_atoms": ["In1 | 0.72 -0.42 0.26 | -0.16 0.10 -0.04 | 0.38 0.00 | 1.34 1.08", "O1 | 2.52 0.44 -0.28 | -0.04 -0.02 0.01 | 0.05 0.00 | -1.28 -1.30", "O2 | 0.88 -2.40 -0.29 | 0.00 0.05 0.02 | 0.05 0.00 | -1.28 -1.30", "O3 | 0.87 -0.51 2.34 | 0.00 0.00 -0.01 | 0.06 0.00 | -1.28 -1.30", "Zn1 | -2.59 -0.67 0.46 | 0.23 0.14 -0.08 | 0.07 0.00 | 1.21 1.13", "Zn2 | -0.72 2.59 0.47 | 0.00 -0.28 -0.09 | 0.07 0.00 | 1.21 1.13", "Zn3 | -0.73 0.42 -2.65 | 0.00 0.00 0.30 | 0.05 0.00 | 1.23 1.16", "O4 | -0.72 2.28 2.36 | 0.00 -0.01 -0.02 | 0.02 0.00 | -1.29 -1.30", "O5 | 0.91 3.22 -0.27 | -0.02 -0.02 0.01 | 0.02 0.00 | -1.29 -1.30", "O6 | -2.33 -2.40 -0.28 | 0.00 0.03 0.01 | 0.02 0.00 | -1.29 -1.30"]}, "curves_in_HSE06": {"columns": "x | Q in u½Å | the cell's energy in eV above its own minimum, of In_Zn–v_O(+2) | of In_Zn–v_O(+1). Brackets mark a point that the curve leaves out, as one charge's electrons are changing their state there or before it, and a dash one that wasn't obtained.", "points": ["-2.15 | -10.44 | 2.637 | (4.562)", "-1.58 | -7.68 | 1.405 | (3.316)", "-1.02 | -4.96 | 0.592 | 2.320", "-0.48 | -2.31 | 0.132 | 1.439", "0.00 | 0.00 | 0.000 | 0.754", "0.25 | 1.22 | 0.038 | 0.454", "0.50 | 2.43 | 0.155 | 0.216", "0.75 | 3.65 | 0.355 | 0.058", "1.00 | 4.86 | 0.642 | 0.000", "1.40 | 6.79 | (1.220) | 0.174", "1.72 | 8.37 | – | 0.637", "2.03 | 9.88 | – | 1.442", "2.33 | 11.32 | – | 2.654"]}, "host_crystal": {"primitive_cell_Å": ["3.2354 0.0000 0.0000", "-1.6177 2.8020 0.0000", "0.0000 0.0000 5.2115"], "supercell_matrix": [[2, 4, -1], [1, -3, -1], [-4, -3, -1]], "nearest_image_Å": 12.4, "means_over_directions_in_r²SCAN": {"optical_permittivity": 4.36, "static_permittivity": 9.08, "mean_longitudinal_optical_phonon_meV": 70}, "masses_of_one_band_and_valley_in_HSE06": {"electron": {"density_of_states": 0.25, "harmonic_mean": 0.25}, "hole": {"density_of_states": 1.7, "harmonic_mean": 0.7}}}, "notes_on_the_results": {"notes_with_values_in_HSE06_unless_they_name_another_method": ["In_Zn–v_O(+2) is never the lowest charge (a negative U), by at least 0.19 eV: +3 and +1 are equal at 0.71 eV from the valence band's edge.", "In the search for starts this pair at +2 lay above its separated parts at every Fermi level, so there it isn't bound, and would last only while they can't move.", "In r²SCAN the level lies outside the gap, so one of the two charges would give up its carrier to a band."]}, "run_times": ["HSE06 relaxation and search for lower electronic states in our DFT code, 3 runs (139 atoms): 18 to 20 s each on one H100.", "HSE06 in our DFT code: both charges' relaxations, the points of both curves, and the searches for lower electronic states (139 atoms): 170 s on one H100.", "HSE06 relaxation of the perfect supercell, and band edges in the primitive cell, in our DFT code (140 atoms): 13 s on one H200.", "HSE06 electron–phonon couplings with the band edges in our DFT code (139 atoms): 95 s on one H100.", "DD-r²SCAN in our DFT code: both charges' relaxations, the points of both curves, and the searches for lower electronic states (139 atoms): 171 s on one H100.", "DD-r²SCAN relaxation of the perfect supercell, and band edges in the primitive cell, in our DFT code (140 atoms): 17 s on one H200.", "HISS in our DFT code: both charges' relaxations, the points of both curves, and the searches for lower electronic states (139 atoms): 174 s on one H100.", "HISS relaxation of the perfect supercell, and band edges in the primitive cell, in our DFT code (140 atoms): 26 s on one H200.", "r²SCAN in our DFT code: both charges' relaxations, the points of both curves, and the searches for lower electronic states (139 atoms): 748 s on 32 vCPUs (AMD EPYC 9755).", "r²SCAN relaxation of the perfect supercell, and band edges in the primitive cell, in our DFT code (140 atoms): 12 s on 32 vCPUs (AMD EPYC)."]}